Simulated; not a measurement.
{"material": "amorphous AlSmO₃ on GaN", "family": "amorphous insulators on GaN and silicon carbide", "design": {"channel": "GaN", "host": "Al", "guest": "Sm", "share": 0.5, "nitrogen": 0}, "what": "one periodic stack of amorphous AlSmO₃ and GaN(0001), with two interfaces", "formula": "Al23Ga120Sm23H18N120O78", "method": "Quenched from the melt with the learned potential PET-MAD, and partly relaxed in r²SCAN (our DFT code) with the channel's inner planes held. The barriers use this stack's line-up, HSE06 edges for the channel, and dielectric-dependent PBE0 edges for the vibrating glass. The channel is two mirrored halves, whose backs are capped with hydrogen and face each other across a gap.", "check_against_measurements": {"summary": "Barriers for holes were compared with 18 photoemission values from three groups, mostly of simple oxides on GaN. A change of insulator within one group's values was 0.63 eV off, against 1.03 eV for predicting no change, but among the metal oxides alone it was hardly better than predicting no change. Barriers for electrons failed the same check (1.6 eV off, no better than no change), and oxynitrides, the interface's own dipole and the other properties are unchecked.", "properties": {"barrier for holes": {"bar": "missed, with an error in a change of 0.63 eV, where 0.5 was allowed and predicting no change gives 1.03", "least_change_taken_as_resolved": "0.65 eV"}}, "failed": {"barrier for electrons": "an error in a change of 1.63 eV, against a bar of 0.50 and 1.60 for predicting no change"}}, "known_limit": "Against 12 measured cases on GaN and SiC, ten of this method's conduction edges were within about 0.8 eV, as often high as low. MgO's was about 3 eV too low, and that of an oxide of Al and Ti 1.5 eV too high. So a change in the barrier for electrons between insulators was no better than predicting none. Where our DFT code holds a lanthanide's 4f shell in the core, it uses pslibrary's PAW files with an added f projector. That projector was set by agreement with VASP, so a repeat in VASP isn't wholly independent.", "caveats": ["The learned potential treated Sm as Y. DFT has Sm with its 4f shell in the core, so the edges leave out any 4f levels.", "By our own rule, a cell is partly crystallised if its cations' strongest Bragg peak is over half a perfect crystal's. Glassy ones have 0.15 to 0.4 of it, and some lie between.", "The hybrid's gaps of these glasses can miss those of real films by about 2 eV either way. Silica's is 9.9 eV against a measured 8.9 (Afanas'ev and Stesmans, 2000), and MgO's barriers on GaN are 2.3 eV for holes and 0.1 for electrons, against a measured 1.2 and 2.8 (Supardan and colleagues, 2019)."], "against_photoemission": "This very pair wasn't compared. In the check's Al₂O₃ on GaN, the insulator's conduction edge over the channel's valence edge is 0.13 eV above the median of 3 series of measurements (whose values span 0.8 eV), and the barrier for holes is within 0.1 eV of the median of 2 series of measurements (whose values span 0.8 eV). In the check's Al₀.₆₄Ti₀.₃₆O₁.₆₈ on GaN, the insulator's conduction edge over the channel's valence edge is 1.55 eV above one group's measured value, and the barrier for holes is 0.66 eV above one group's measured value. This design may miss by another amount.", "quench_ps": 13.8, "partly_crystallised": false, "strongest_bragg_peak_of_the_cations": 0.196, "barriers_ev": {"electrons": 2.101, "holes": 0.973}, "r2scan_gap_at_one_k_point_ev": 2.249, "largest_force_left_ev_angstrom": 0.072, "structure_from_learned_potential": {"lattice_angstrom": [[9.567, 5.524, 0.0], [-9.567, 5.524, 0.0], [0.0, 0.0, 46.31]], "sites_fractional": [["Ga", 0.9937, 0.4933, 0.6061], ["Ga", 0.169, 0.8312, 0.6091], ["Ga", 0.006, 0.0012, 0.6061], ["Ga", 0.171, 0.3341, 0.6075], ["Ga", 0.3332, 0.669, 0.6049], ["Ga", 0.3315, 0.1654, 0.6059], ["Ga", 0.4978, 0.4955, 0.6032], ["Ga", 0.6642, 0.8284, 0.6022], ["Ga", 0.5021, 0.0089, 0.6049], ["Ga", 0.666, 0.3297, 0.6034], ["Ga", 0.8317, 0.6615, 0.606], ["Ga", 0.8343, 0.16, 0.6081], ["N", 0.1627, 0.6622, 0.5932], ["N", 0.329, 0.9977, 0.5922], ["N", 0.1687, 0.169, 0.5916], ["N", 0.332, 0.5019, 0.5914], ["N", 0.4985, 0.8373, 0.5916], ["N", 0.4992, 0.3301, 0.5908], ["N", 0.6668, 0.662, 0.5912], ["N", 0.8351, 0.9958, 0.5921], ["N", 0.6741, 0.1667, 0.5913], ["N", 0.8326, 0.4976, 0.5911], ["N", 0.001, 0.8295, 0.5934], ["N", 1.0, 0.3287, 0.5939], ["Ga", 0.1658, 0.6665, 0.5504], ["Ga", 0.3319, 0.9994, 0.5501], ["Ga", 0.1672, 0.1674, 0.5499], ["Ga", 0.3322, 0.4998, 0.5495], ["Ga", 0.4992, 0.834, 0.5494], ["Ga", 0.4995, 0.3323, 0.5491], ["Ga", 0.6673, 0.6657, 0.5491], ["Ga", 0.8346, 0.0006, 0.5499], ["Ga", 0.6684, 0.1664, 0.5495], ["Ga", 0.8336, 0.5001, 0.5494], ["Ga", 0.0007, 0.8329, 0.5507], ["Ga", 0.0, 0.3323, 0.5508], ["N", 0.0, 0.5, 0.536], ["N", 0.1667, 0.8333, 0.536], ["N", 0.0, 0.0, 0.536], ["N", 0.1667, 0.3333, 0.536], ["N", 0.3333, 0.6667, 0.536], ["N", 0.3333, 0.1667, 0.536], ["N", 0.5, 0.5, 0.536], ["N", 0.6667, 0.8333, 0.536], ["N", 0.5, 0.0, 0.536], ["N", 0.6667, 0.3333, 0.536], ["N", 0.8333, 0.6667, 0.536], ["N", 0.8333, 0.1667, 0.536], ["Ga", 0.0, 0.5, 0.4937], ["Ga", 0.1667, 0.8333, 0.4937], ["Ga", 0.0, 0.0, 0.4937], ["Ga", 0.1667, 0.3333, 0.4937], ["Ga", 0.3333, 0.6667, 0.4937], ["Ga", 0.3333, 0.1667, 0.4937], ["Ga", 0.5, 0.5, 0.4937], ["Ga", 0.6667, 0.8333, 0.4937], ["Ga", 0.5, 0.0, 0.4937], ["Ga", 0.6667, 0.3333, 0.4937], ["Ga", 0.8333, 0.6667, 0.4937], ["Ga", 0.8333, 0.1667, 0.4937], ["N", 0.1667, 0.6667, 0.4799], ["N", 0.3333, 1.0, 0.4799], ["N", 0.1667, 0.1667, 0.4799], ["N", 0.3333, 0.5, 0.4799], ["N", 0.5, 0.8333, 0.4799], ["N", 0.5, 0.3333, 0.4799], ["N", 0.6667, 0.6667, 0.4799], ["N", 0.8333, 1.0, 0.4799], ["N", 0.6667, 0.1667, 0.4799], ["N", 0.8333, 0.5, 0.4799], ["N", 0.0, 0.8333, 0.4799], ["N", 1.0, 0.3333, 0.4799], ["Ga", 0.1667, 0.6667, 0.4376], ["Ga", 0.3333, 1.0, 0.4376], ["Ga", 0.1667, 0.1667, 0.4376], ["Ga", 0.3333, 0.5, 0.4376], ["Ga", 0.5, 0.8333, 0.4376], ["Ga", 0.5, 0.3333, 0.4376], ["Ga", 0.6667, 0.6667, 0.4376], ["Ga", 0.8333, 1.0, 0.4376], ["Ga", 0.6667, 0.1667, 0.4376], ["Ga", 0.8333, 0.5, 0.4376], ["Ga", 0.0, 0.8333, 0.4376], ["Ga", 1.0, 0.3333, 0.4376], ["N", 0.0, 0.5, 0.4238], ["N", 0.1667, 0.8333, 0.4238], ["N", 0.0, 0.0, 0.4238], ["N", 0.1667, 0.3333, 0.4238], ["N", 0.3333, 0.6667, 0.4238], ["N", 0.3333, 0.1667, 0.4238], ["N", 0.5, 0.5, 0.4238], ["N", 0.6667, 0.8333, 0.4238], ["N", 0.5, 0.0, 0.4238], ["N", 0.6667, 0.3333, 0.4238], ["N", 0.8333, 0.6667, 0.4238], ["N", 0.8333, 0.1667, 0.4238], ["Ga", 0.0, 0.5, 0.3815], ["Ga", 0.1667, 0.8333, 0.3815], ["Ga", 0.0, 0.0, 0.3815], ["Ga", 0.1667, 0.3333, 0.3815], ["Ga", 0.3333, 0.6667, 0.3815], ["Ga", 0.3333, 0.1667, 0.3815], ["Ga", 0.5, 0.5, 0.3815], ["Ga", 0.6667, 0.8333, 0.3815], ["Ga", 0.5, 0.0, 0.3815], ["Ga", 0.6667, 0.3333, 0.3815], ["Ga", 0.8333, 0.6667, 0.3815], ["Ga", 0.8333, 0.1667, 0.3815], ["N", 0.1667, 0.6667, 0.3677], ["N", 0.3333, 1.0, 0.3677], ["N", 0.1667, 0.1667, 0.3677], ["N", 0.3333, 0.5, 0.3677], ["N", 0.5, 0.8333, 0.3677], ["N", 0.5, 0.3333, 0.3677], ["N", 0.6667, 0.6667, 0.3677], ["N", 0.8333, 1.0, 0.3677], ["N", 0.6667, 0.1667, 0.3677], ["N", 0.8333, 0.5, 0.3677], ["N", 0.0, 0.8333, 0.3677], ["N", 1.0, 0.3333, 0.3677], ["H", 0.3333, 1.0, 0.3457], ["H", 0.1667, 0.1667, 0.3457], ["H", 0.3333, 0.5, 0.3457], ["H", 0.5, 0.8333, 0.3457], ["H", 0.6667, 0.6667, 0.3457], ["H", 0.6667, 0.1667, 0.3457], ["H", 0.8333, 0.5, 0.3457], ["H", 0.0, 0.8333, 0.3457], ["H", 1.0, 0.3333, 0.3457], ["Ga", 0.0041, 0.4988, 0.9983], ["Ga", 0.1681, 0.8382, 0.9987], ["Ga", 0.9924, 0.9952, 0.9995], ["Ga", 0.168, 0.3268, 0.9972], ["Ga", 0.3419, 0.6667, 0.9996], ["Ga", 0.3429, 0.1748, 0.0004], ["Ga", 0.5079, 0.505, 0.9986], ["Ga", 0.6706, 0.8327, 0.0019], ["Ga", 0.5027, 0.9993, 0.9994], ["Ga", 0.6706, 0.3333, 0.0011], ["Ga", 0.8377, 0.6643, 0.0038], ["Ga", 0.8275, 0.1602, 0.0021], ["N", 0.1721, 0.6692, 0.0115], ["N", 0.3364, 0.003, 0.0128], ["N", 0.1664, 0.1618, 0.0123], ["N", 0.3351, 0.4955, 0.0123], ["N", 0.5039, 0.8337, 0.014], ["N", 0.5067, 0.3405, 0.0144], ["N", 0.669, 0.6666, 0.0149], ["N", 0.833, 0.9974, 0.0157], ["N", 0.6626, 0.1648, 0.0151], ["N", 0.8401, 0.497, 0.0145], ["N", 0.004, 0.8361, 0.0144], ["N", 0.0018, 0.3303, 0.0122], ["Ga", 0.1673, 0.6671, 0.0551], ["Ga", 0.3339, 0.0005, 0.0555], ["Ga", 0.1664, 0.1662, 0.0552], ["Ga", 0.3336, 0.4987, 0.0552], ["Ga", 0.5005, 0.8337, 0.0562], ["Ga", 0.5011, 0.3348, 0.0562], ["Ga", 0.666, 0.6661, 0.0567], ["Ga", 0.8336, 0.9995, 0.057], ["Ga", 0.6655, 0.1661, 0.0566], ["Ga", 0.8344, 0.4988, 0.0565], ["Ga", 0.0016, 0.8349, 0.0563], ["Ga", 0.001, 0.3334, 0.0552], ["N", 0.0, 0.5, 0.0699], ["N", 0.1667, 0.8333, 0.0699], ["N", 0.0, 0.0, 0.0699], ["N", 0.1667, 0.3333, 0.0699], ["N", 0.3333, 0.6667, 0.0699], ["N", 0.3333, 0.1667, 0.0699], ["N", 0.5, 0.5, 0.0699], ["N", 0.6667, 0.8333, 0.0699], ["N", 0.5, 0.0, 0.0699], ["N", 0.6667, 0.3333, 0.0699], ["N", 0.8333, 0.6667, 0.0699], ["N", 0.8333, 0.1667, 0.0699], ["Ga", 0.0, 0.5, 0.1122], ["Ga", 0.1667, 0.8333, 0.1122], ["Ga", 0.0, 0.0, 0.1122], ["Ga", 0.1667, 0.3333, 0.1122], ["Ga", 0.3333, 0.6667, 0.1122], ["Ga", 0.3333, 0.1667, 0.1122], ["Ga", 0.5, 0.5, 0.1122], ["Ga", 0.6667, 0.8333, 0.1122], ["Ga", 0.5, 0.0, 0.1122], ["Ga", 0.6667, 0.3333, 0.1122], ["Ga", 0.8333, 0.6667, 0.1122], ["Ga", 0.8333, 0.1667, 0.1122], ["N", 0.1667, 0.6667, 0.126], ["N", 0.3333, 1.0, 0.126], ["N", 0.1667, 0.1667, 0.126], ["N", 0.3333, 0.5, 0.126], ["N", 0.5, 0.8333, 0.126], ["N", 0.5, 0.3333, 0.126], ["N", 0.6667, 0.6667, 0.126], ["N", 0.8333, 1.0, 0.126], ["N", 0.6667, 0.1667, 0.126], ["N", 0.8333, 0.5, 0.126], ["N", 0.0, 0.8333, 0.126], ["N", 1.0, 0.3333, 0.126], ["Ga", 0.1667, 0.6667, 0.1682], ["Ga", 0.3333, 1.0, 0.1682], ["Ga", 0.1667, 0.1667, 0.1682], ["Ga", 0.3333, 0.5, 0.1682], ["Ga", 0.5, 0.8333, 0.1682], ["Ga", 0.5, 0.3333, 0.1682], ["Ga", 0.6667, 0.6667, 0.1682], ["Ga", 0.8333, 1.0, 0.1682], ["Ga", 0.6667, 0.1667, 0.1682], ["Ga", 0.8333, 0.5, 0.1682], ["Ga", 0.0, 0.8333, 0.1682], ["Ga", 1.0, 0.3333, 0.1682], ["N", 0.0, 0.5, 0.1821], ["N", 0.1667, 0.8333, 0.1821], ["N", 0.0, 0.0, 0.1821], ["N", 0.1667, 0.3333, 0.1821], ["N", 0.3333, 0.6667, 0.1821], ["N", 0.3333, 0.1667, 0.1821], ["N", 0.5, 0.5, 0.1821], ["N", 0.6667, 0.8333, 0.1821], ["N", 0.5, 0.0, 0.1821], ["N", 0.6667, 0.3333, 0.1821], ["N", 0.8333, 0.6667, 0.1821], ["N", 0.8333, 0.1667, 0.1821], ["Ga", 0.0, 0.5, 0.2243], ["Ga", 0.1667, 0.8333, 0.2243], ["Ga", 0.0, 0.0, 0.2243], ["Ga", 0.1667, 0.3333, 0.2243], ["Ga", 0.3333, 0.6667, 0.2243], ["Ga", 0.3333, 0.1667, 0.2243], ["Ga", 0.5, 0.5, 0.2243], ["Ga", 0.6667, 0.8333, 0.2243], ["Ga", 0.5, 0.0, 0.2243], ["Ga", 0.6667, 0.3333, 0.2243], ["Ga", 0.8333, 0.6667, 0.2243], ["Ga", 0.8333, 0.1667, 0.2243], ["N", 0.1667, 0.6667, 0.2382], ["N", 0.3333, 1.0, 0.2382], ["N", 0.1667, 0.1667, 0.2382], ["N", 0.3333, 0.5, 0.2382], ["N", 0.5, 0.8333, 0.2382], ["N", 0.5, 0.3333, 0.2382], ["N", 0.6667, 0.6667, 0.2382], ["N", 0.8333, 1.0, 0.2382], ["N", 0.6667, 0.1667, 0.2382], ["N", 0.8333, 0.5, 0.2382], ["N", 0.0, 0.8333, 0.2382], ["N", 1.0, 0.3333, 0.2382], ["H", 0.3333, 1.0, 0.2602], ["H", 0.1667, 0.1667, 0.2602], ["H", 0.3333, 0.5, 0.2602], ["H", 0.5, 0.8333, 0.2602], ["H", 0.6667, 0.6667, 0.2602], ["H", 0.6667, 0.1667, 0.2602], ["H", 0.8333, 0.5, 0.2602], ["H", 0.0, 0.8333, 0.2602], ["H", 1.0, 0.3333, 0.2602], ["O", 0.082, 0.4162, 0.8952], ["O", 0.8321, 0.6383, 0.6462], ["Sm", 0.4114, 0.091, 0.8217], ["O", 0.9439, 0.129, 0.7212], ["O", 0.0395, 0.6883, 0.6981], ["Sm", 0.3142, 0.4751, 0.7257], ["Al", 0.6531, 0.8055, 0.7765], ["O", 0.3787, 0.6598, 0.96], ["O", 0.2449, 0.3371, 0.7624], ["O", 0.1151, 0.9696, 0.7093], ["Sm", 0.9669, 0.66, 0.9292], ["O", 0.9913, 0.7247, 0.75], ["O", 0.5289, 0.3422, 0.9086], ["O", 0.5132, 0.2033, 0.8596], ["Sm", 0.6562, 0.7913, 0.7163], ["Sm", 0.162, 0.1117, 0.9372], ["Al", 0.6966, 0.2906, 0.7707], ["Al", 0.7988, 0.6578, 0.7575], ["O", 0.7624, 0.1094, 0.9655], ["O", 0.1929, 0.3349, 0.6473], ["O", 0.9641, 0.4789, 0.6466], ["O", 0.7591, 0.0756, 0.8623], ["O", 0.8042, 0.274, 0.7442], ["O", 0.9588, 0.0027, 0.9599], ["O", 0.2529, 0.283, 0.6972], ["O", 0.9814, 0.044, 0.8395], ["Al", 0.8105, 0.478, 0.6605], ["O", 0.2906, 0.1978, 0.8122], ["Sm", 0.7029, 0.4411, 0.8691], ["O", 0.4862, 0.3818, 0.7409], ["Sm", 0.1465, 0.6025, 0.6731], ["O", 0.5237, 0.1523, 0.7755], ["Sm", 0.9838, 0.8279, 0.6713], ["O", 0.5099, 0.3539, 0.6858], ["Al", 0.1443, 0.8306, 0.7249], ["O", 0.0433, 0.0126, 0.6447], ["Sm", 0.0188, 0.0156, 0.7501], ["O", 0.6632, 0.3289, 0.9614], ["O", 0.2492, 0.9566, 0.7537], ["Sm", 0.0333, 0.1579, 0.6769], ["O", 0.6752, 0.8211, 0.9601], ["Al", 0.5315, 0.3562, 0.9461], ["O", 0.8349, 0.4673, 0.9072], ["Sm", 0.8014, 0.2837, 0.9316], ["Al", 0.3577, 0.3442, 0.6638], ["Al", 0.6151, 0.0029, 0.8856], ["O", 0.35, 0.8573, 0.7991], ["O", 0.6818, 0.9865, 0.7582], ["O", 0.0532, 0.5286, 0.7868], ["O", 0.8082, 0.8387, 0.7549], ["O", 0.6006, 0.9241, 0.6889], ["Sm", 0.1895, 0.4985, 0.9354], ["O", 0.4985, 0.7241, 0.7538], ["O", 0.6367, 0.804, 0.642], ["Sm", 0.4118, 0.7357, 0.8258], ["Sm", 0.4463, 0.4104, 0.7903], ["O", 0.0783, 0.0622, 0.8954], ["O", 0.6114, 0.4363, 0.8232], ["O", 0.8418, 0.6696, 0.9651], ["O", 0.8375, 0.909, 0.684], ["Al", 0.4917, 0.8189, 0.9411], ["O", 0.3704, 0.2217, 0.9613], ["O", 0.4473, 0.9006, 0.8661], ["O", 0.4749, 0.5013, 0.6428], ["O", 0.826, 0.7444, 0.914], ["Al", 0.3157, 0.9183, 0.9378], ["Sm", 0.9458, 0.5008, 0.7321], ["Al", 0.7195, 0.6923, 0.9454], ["Sm", 0.3488, 0.1732, 0.7227], ["O", 0.3508, 0.5288, 0.8096], ["O", 0.3491, 0.6835, 0.6465], ["O", 0.3624, 0.2029, 0.6451], ["O", 0.636, 0.8627, 0.8113], ["O", 0.7183, 0.6306, 0.7217], ["O", 0.7464, 0.4643, 0.7573], ["Sm", 0.9768, 0.8556, 0.8722], ["Al", 0.7369, 0.6133, 0.8184], ["O", 0.6288, 0.9048, 0.9156], ["O", 0.013, 0.4982, 0.9573], ["O", 0.4602, 0.1056, 0.6959], ["O", 0.7792, 0.4423, 0.6976], ["O", 0.8893, 0.6276, 0.8029], ["Sm", 0.4469, 0.9252, 0.7555], ["Al", 0.8029, 0.0043, 0.9426], ["O", 0.3279, 0.7804, 0.9181], ["O", 0.2239, 0.6458, 0.8574], ["O", 0.6152, 0.1395, 0.9059], ["O", 0.7852, 0.672, 0.8537], ["Al", 0.7313, 0.956, 0.6639], ["O", 0.328, 0.0467, 0.9144], ["Sm", 0.4061, 0.9084, 0.6757], ["O", 0.1757, 0.936, 0.8361], ["Al", 0.6329, 0.4499, 0.7152], ["O", 0.4586, 0.944, 0.9604], ["O", 0.9507, 0.1602, 0.779], ["O", 0.8383, 0.1195, 0.6476], ["Al", 0.0671, 0.4797, 0.8608], ["O", 0.1623, 0.8602, 0.9582], ["O", 0.785, 0.2954, 0.8032], ["Al", 0.1231, 0.0523, 0.8201], ["Sm", 0.8071, 0.0833, 0.8169], ["Sm", 0.9878, 0.1818, 0.8772], ["O", 0.6687, 0.337, 0.6434], ["O", 0.9177, 0.4848, 0.8485], ["Al", 0.4787, 0.1715, 0.8963], ["O", 0.041, 0.945, 0.7908], ["O", 0.6652, 0.6452, 0.7867], ["O", 0.1093, 0.7771, 0.8919], ["O", 0.0474, 0.3354, 0.8392], ["Al", 0.2718, 0.7901, 0.8812], ["Al", 0.9046, 0.4749, 0.8103], ["Al", 0.8403, 0.1404, 0.7481], ["O", 0.1811, 0.817, 0.649], ["Al", 0.5152, 0.2127, 0.6631], ["O", 0.4689, 0.6186, 0.6935], ["Al", 0.4878, 0.654, 0.6571], ["Sm", 0.1144, 0.7947, 0.7926], ["O", 0.5101, 0.0625, 0.6427], ["Sm", 0.1306, 0.3808, 0.7951], ["O", 0.2969, 0.8106, 0.7166], ["O", 0.5611, 0.5255, 0.9574], ["O", 0.8883, 0.1456, 0.9184], ["O", 0.1261, 0.4837, 0.7121], ["O", 0.175, 0.3201, 0.9567]]}, "structure_after_r2scan": {"lattice_angstrom": [[9.567, 5.524, 0.0], [-9.567, 5.524, 0.0], [0.0, 0.0, 46.31]], "sites_fractional": [["Ga", 0.9924, 0.4952, 0.6054], ["Ga", 0.1675, 0.8325, 0.608], ["Ga", 0.0066, 0.0051, 0.6058], ["Ga", 0.171, 0.3378, 0.6072], ["Ga", 0.3329, 0.6711, 0.604], ["Ga", 0.3305, 0.1681, 0.6062], ["Ga", 0.498, 0.4985, 0.6035], ["Ga", 0.6638, 0.8322, 0.6017], ["Ga", 0.5004, 0.0113, 0.6046], ["Ga", 0.6646, 0.3308, 0.6034], ["Ga", 0.8298, 0.6625, 0.6053], ["Ga", 0.8344, 0.1643, 0.6069], ["N", 0.1618, 0.6634, 0.5925], ["N", 0.3277, 0.0006, 0.5918], ["N", 0.1694, 0.1729, 0.5913], ["N", 0.3332, 0.5044, 0.591], ["N", 0.498, 0.8405, 0.591], ["N", 0.4988, 0.3329, 0.5909], ["N", 0.6657, 0.6651, 0.591], ["N", 0.8353, 0.9987, 0.5918], ["N", 0.6728, 0.1688, 0.591], ["N", 0.8309, 0.4985, 0.5907], ["N", 0.9993, 0.8315, 0.5931], ["N", 0.0004, 0.3319, 0.5931], ["Ga", 0.1656, 0.6665, 0.5501], ["Ga", 0.3317, 0.0, 0.55], ["Ga", 0.1676, 0.168, 0.5499], ["Ga", 0.3324, 0.4999, 0.5495], ["Ga", 0.4991, 0.8346, 0.5492], ["Ga", 0.4993, 0.3328, 0.5493], ["Ga", 0.6669, 0.6658, 0.5491], ["Ga", 0.8348, 0.0009, 0.5497], ["Ga", 0.6681, 0.1668, 0.5494], ["Ga", 0.8333, 0.5, 0.5492], ["Ga", 0.0004, 0.8333, 0.5506], ["Ga", 0.0004, 0.3329, 0.5505], ["N", 0.0, 0.5, 0.536], ["N", 0.1667, 0.8333, 0.536], ["N", 0.0, 0.0, 0.536], ["N", 0.1667, 0.3333, 0.536], ["N", 0.3333, 0.6667, 0.536], ["N", 0.3333, 0.1667, 0.536], ["N", 0.5, 0.5, 0.536], ["N", 0.6667, 0.8333, 0.536], ["N", 0.5, 0.0, 0.536], ["N", 0.6667, 0.3333, 0.536], ["N", 0.8333, 0.6667, 0.536], ["N", 0.8333, 0.1667, 0.536], ["Ga", 0.0, 0.5, 0.4937], ["Ga", 0.1667, 0.8333, 0.4937], ["Ga", 0.0, 0.0, 0.4937], ["Ga", 0.1667, 0.3333, 0.4937], ["Ga", 0.3333, 0.6667, 0.4937], ["Ga", 0.3333, 0.1667, 0.4937], ["Ga", 0.5, 0.5, 0.4937], ["Ga", 0.6667, 0.8333, 0.4937], ["Ga", 0.5, 0.0, 0.4937], ["Ga", 0.6667, 0.3333, 0.4937], ["Ga", 0.8333, 0.6667, 0.4937], ["Ga", 0.8333, 0.1667, 0.4937], ["N", 0.1667, 0.6667, 0.4799], ["N", 0.3333, 1.0, 0.4799], ["N", 0.1667, 0.1667, 0.4799], ["N", 0.3333, 0.5, 0.4799], ["N", 0.5, 0.8333, 0.4799], ["N", 0.5, 0.3333, 0.4799], ["N", 0.6667, 0.6667, 0.4799], ["N", 0.8333, 1.0, 0.4799], ["N", 0.6667, 0.1667, 0.4799], ["N", 0.8333, 0.5, 0.4799], ["N", 0.0, 0.8333, 0.4799], ["N", 1.0, 0.3333, 0.4799], ["Ga", 0.1667, 0.6667, 0.4376], ["Ga", 0.3333, 1.0, 0.4376], ["Ga", 0.1667, 0.1667, 0.4376], ["Ga", 0.3333, 0.5, 0.4376], ["Ga", 0.5, 0.8333, 0.4376], ["Ga", 0.5, 0.3333, 0.4376], ["Ga", 0.6667, 0.6667, 0.4376], ["Ga", 0.8333, 1.0, 0.4376], ["Ga", 0.6667, 0.1667, 0.4376], ["Ga", 0.8333, 0.5, 0.4376], ["Ga", 0.0, 0.8333, 0.4376], ["Ga", 1.0, 0.3333, 0.4376], ["N", 0.0, 0.5, 0.4238], ["N", 0.1667, 0.8333, 0.4238], ["N", 0.0, 0.0, 0.4238], ["N", 0.1667, 0.3333, 0.4238], ["N", 0.3333, 0.6667, 0.4238], ["N", 0.3333, 0.1667, 0.4238], ["N", 0.5, 0.5, 0.4238], ["N", 0.6667, 0.8333, 0.4238], ["N", 0.5, 0.0, 0.4238], ["N", 0.6667, 0.3333, 0.4238], ["N", 0.8333, 0.6667, 0.4238], ["N", 0.8333, 0.1667, 0.4238], ["Ga", 0.0, 0.5, 0.3815], ["Ga", 0.1667, 0.8333, 0.3815], ["Ga", 0.0, 0.0, 0.3815], ["Ga", 0.1667, 0.3333, 0.3815], ["Ga", 0.3333, 0.6667, 0.3815], ["Ga", 0.3333, 0.1667, 0.3815], ["Ga", 0.5, 0.5, 0.3815], ["Ga", 0.6667, 0.8333, 0.3815], ["Ga", 0.5, 0.0, 0.3815], ["Ga", 0.6667, 0.3333, 0.3815], ["Ga", 0.8333, 0.6667, 0.3815], ["Ga", 0.8333, 0.1667, 0.3815], ["N", 0.1667, 0.6667, 0.3677], ["N", 0.3333, 1.0, 0.3677], ["N", 0.1667, 0.1667, 0.3677], ["N", 0.3333, 0.5, 0.3677], ["N", 0.5, 0.8333, 0.3677], ["N", 0.5, 0.3333, 0.3677], ["N", 0.6667, 0.6667, 0.3677], ["N", 0.8333, 1.0, 0.3677], ["N", 0.6667, 0.1667, 0.3677], ["N", 0.8333, 0.5, 0.3677], ["N", 0.0, 0.8333, 0.3677], ["N", 1.0, 0.3333, 0.3677], ["H", 0.3333, 1.0, 0.3457], ["H", 0.1667, 0.1667, 0.3457], ["H", 0.3333, 0.5, 0.3457], ["H", 0.5, 0.8333, 0.3457], ["H", 0.6667, 0.6667, 0.3457], ["H", 0.6667, 0.1667, 0.3457], ["H", 0.8333, 0.5, 0.3457], ["H", 0.0, 0.8333, 0.3457], ["H", 1.0, 0.3333, 0.3457], ["Ga", 0.0021, 0.4987, 0.9992], ["Ga", 0.1669, 0.838, 0.9998], ["Ga", 0.9897, 0.9933, 0.0004], ["Ga", 0.166, 0.3266, 0.998], ["Ga", 0.3403, 0.6671, 0.0004], ["Ga", 0.34, 0.1732, 0.0013], ["Ga", 0.5048, 0.5043, 0.9995], ["Ga", 0.6683, 0.8327, 0.0023], ["Ga", 0.502, 0.0002, 0.9999], ["Ga", 0.6686, 0.3336, 0.0016], ["Ga", 0.835, 0.6648, 0.0045], ["Ga", 0.8252, 0.1589, 0.0023], ["N", 0.1706, 0.6689, 0.0123], ["N", 0.3357, 0.0027, 0.0136], ["N", 0.1638, 0.161, 0.0129], ["N", 0.3329, 0.4954, 0.013], ["N", 0.5026, 0.8344, 0.0145], ["N", 0.5047, 0.3403, 0.015], ["N", 0.6661, 0.6665, 0.0155], ["N", 0.8309, 0.9967, 0.0162], ["N", 0.6617, 0.1658, 0.0155], ["N", 0.8382, 0.4976, 0.0149], ["N", 0.0022, 0.8351, 0.015], ["N", 0.9994, 0.3294, 0.0126], ["Ga", 0.1671, 0.6671, 0.0553], ["Ga", 0.3339, 0.0005, 0.0558], ["Ga", 0.1659, 0.166, 0.0555], ["Ga", 0.3333, 0.4987, 0.0555], ["Ga", 0.5004, 0.8339, 0.0564], ["Ga", 0.5009, 0.3348, 0.0565], ["Ga", 0.6656, 0.6663, 0.057], ["Ga", 0.8333, 0.9994, 0.0572], ["Ga", 0.6653, 0.1662, 0.0567], ["Ga", 0.8341, 0.4988, 0.0566], ["Ga", 0.0013, 0.8348, 0.0566], ["Ga", 0.0004, 0.3331, 0.0554], ["N", 0.0, 0.5, 0.0699], ["N", 0.1667, 0.8333, 0.0699], ["N", 0.0, 0.0, 0.0699], ["N", 0.1667, 0.3333, 0.0699], ["N", 0.3333, 0.6667, 0.0699], ["N", 0.3333, 0.1667, 0.0699], ["N", 0.5, 0.5, 0.0699], ["N", 0.6667, 0.8333, 0.0699], ["N", 0.5, 0.0, 0.0699], ["N", 0.6667, 0.3333, 0.0699], ["N", 0.8333, 0.6667, 0.0699], ["N", 0.8333, 0.1667, 0.0699], ["Ga", 0.0, 0.5, 0.1122], ["Ga", 0.1667, 0.8333, 0.1122], ["Ga", 0.0, 0.0, 0.1122], ["Ga", 0.1667, 0.3333, 0.1122], ["Ga", 0.3333, 0.6667, 0.1122], ["Ga", 0.3333, 0.1667, 0.1122], ["Ga", 0.5, 0.5, 0.1122], ["Ga", 0.6667, 0.8333, 0.1122], ["Ga", 0.5, 0.0, 0.1122], ["Ga", 0.6667, 0.3333, 0.1122], ["Ga", 0.8333, 0.6667, 0.1122], ["Ga", 0.8333, 0.1667, 0.1122], ["N", 0.1667, 0.6667, 0.126], ["N", 0.3333, 1.0, 0.126], ["N", 0.1667, 0.1667, 0.126], ["N", 0.3333, 0.5, 0.126], ["N", 0.5, 0.8333, 0.126], ["N", 0.5, 0.3333, 0.126], ["N", 0.6667, 0.6667, 0.126], ["N", 0.8333, 1.0, 0.126], ["N", 0.6667, 0.1667, 0.126], ["N", 0.8333, 0.5, 0.126], ["N", 0.0, 0.8333, 0.126], ["N", 1.0, 0.3333, 0.126], ["Ga", 0.1667, 0.6667, 0.1682], ["Ga", 0.3333, 1.0, 0.1682], ["Ga", 0.1667, 0.1667, 0.1682], ["Ga", 0.3333, 0.5, 0.1682], ["Ga", 0.5, 0.8333, 0.1682], ["Ga", 0.5, 0.3333, 0.1682], ["Ga", 0.6667, 0.6667, 0.1682], ["Ga", 0.8333, 1.0, 0.1682], ["Ga", 0.6667, 0.1667, 0.1682], ["Ga", 0.8333, 0.5, 0.1682], ["Ga", 0.0, 0.8333, 0.1682], ["Ga", 1.0, 0.3333, 0.1682], ["N", 0.0, 0.5, 0.1821], ["N", 0.1667, 0.8333, 0.1821], ["N", 0.0, 0.0, 0.1821], ["N", 0.1667, 0.3333, 0.1821], ["N", 0.3333, 0.6667, 0.1821], ["N", 0.3333, 0.1667, 0.1821], ["N", 0.5, 0.5, 0.1821], ["N", 0.6667, 0.8333, 0.1821], ["N", 0.5, 0.0, 0.1821], ["N", 0.6667, 0.3333, 0.1821], ["N", 0.8333, 0.6667, 0.1821], ["N", 0.8333, 0.1667, 0.1821], ["Ga", 0.0, 0.5, 0.2243], ["Ga", 0.1667, 0.8333, 0.2243], ["Ga", 0.0, 0.0, 0.2243], ["Ga", 0.1667, 0.3333, 0.2243], ["Ga", 0.3333, 0.6667, 0.2243], ["Ga", 0.3333, 0.1667, 0.2243], ["Ga", 0.5, 0.5, 0.2243], ["Ga", 0.6667, 0.8333, 0.2243], ["Ga", 0.5, 0.0, 0.2243], ["Ga", 0.6667, 0.3333, 0.2243], ["Ga", 0.8333, 0.6667, 0.2243], ["Ga", 0.8333, 0.1667, 0.2243], ["N", 0.1667, 0.6667, 0.2382], ["N", 0.3333, 1.0, 0.2382], ["N", 0.1667, 0.1667, 0.2382], ["N", 0.3333, 0.5, 0.2382], ["N", 0.5, 0.8333, 0.2382], ["N", 0.5, 0.3333, 0.2382], ["N", 0.6667, 0.6667, 0.2382], ["N", 0.8333, 1.0, 0.2382], ["N", 0.6667, 0.1667, 0.2382], ["N", 0.8333, 0.5, 0.2382], ["N", 0.0, 0.8333, 0.2382], ["N", 1.0, 0.3333, 0.2382], ["H", 0.3333, 1.0, 0.2602], ["H", 0.1667, 0.1667, 0.2602], ["H", 0.3333, 0.5, 0.2602], ["H", 0.5, 0.8333, 0.2602], ["H", 0.6667, 0.6667, 0.2602], ["H", 0.6667, 0.1667, 0.2602], ["H", 0.8333, 0.5, 0.2602], ["H", 0.0, 0.8333, 0.2602], ["H", 1.0, 0.3333, 0.2602], ["O", 0.0474, 0.4117, 0.897], ["O", 0.8232, 0.6354, 0.645], ["Sm", 0.401, 0.0952, 0.8229], ["O", 0.9078, 0.1057, 0.7218], ["O", 0.0413, 0.691, 0.6981], ["Sm", 0.3252, 0.4953, 0.7287], ["Al", 0.6394, 0.7967, 0.7776], ["O", 0.3782, 0.6616, 0.9613], ["O", 0.2218, 0.2862, 0.7592], ["O", 0.1119, 0.9752, 0.709], ["Sm", 0.9622, 0.6579, 0.9303], ["O", 0.9821, 0.7269, 0.7498], ["O", 0.5087, 0.3365, 0.9106], ["O", 0.5002, 0.2065, 0.8618], ["Sm", 0.671, 0.8179, 0.7162], ["Sm", 0.1524, 0.1071, 0.9373], ["Al", 0.6826, 0.2978, 0.7697], ["Al", 0.793, 0.6665, 0.7569], ["O", 0.7543, 0.1002, 0.9665], ["O", 0.1935, 0.3492, 0.6468], ["O", 0.9579, 0.4786, 0.6456], ["O", 0.7441, 0.0766, 0.8634], ["O", 0.7844, 0.2692, 0.7441], ["O", 0.9483, 0.9907, 0.9613], ["O", 0.2545, 0.2971, 0.6966], ["O", 0.9611, 0.0375, 0.8393], ["Al", 0.806, 0.479, 0.6598], ["O", 0.269, 0.1981, 0.8148], ["Sm", 0.6821, 0.444, 0.8708], ["O", 0.4837, 0.4143, 0.7385], ["Sm", 0.1451, 0.592, 0.6726], ["O", 0.5014, 0.1792, 0.7728], ["Sm", 0.9803, 0.8293, 0.6703], ["O", 0.5106, 0.3606, 0.686], ["Al", 0.1354, 0.8348, 0.7254], ["O", 0.0511, 0.0249, 0.6438], ["Sm", 0.0346, 0.0416, 0.7525], ["O", 0.6595, 0.3281, 0.9621], ["O", 0.2338, 0.9572, 0.7552], ["Sm", 0.0293, 0.1639, 0.6777], ["O", 0.667, 0.8165, 0.9608], ["Al", 0.5242, 0.3512, 0.9478], ["O", 0.8199, 0.4655, 0.9081], ["Sm", 0.8041, 0.282, 0.9314], ["Al", 0.3578, 0.3537, 0.6639], ["Al", 0.6018, 0.9994, 0.8868], ["O", 0.3505, 0.8674, 0.8005], ["O", 0.6719, 0.9951, 0.7648], ["O", 0.0406, 0.5261, 0.7875], ["O", 0.8003, 0.8436, 0.7576], ["O", 0.6032, 0.9436, 0.6882], ["Sm", 0.1886, 0.5005, 0.935], ["O", 0.4911, 0.7322, 0.7537], ["O", 0.6319, 0.8138, 0.6413], ["Sm", 0.3986, 0.726, 0.8261], ["Sm", 0.4407, 0.396, 0.7882], ["O", 0.0784, 0.0623, 0.8937], ["O", 0.6009, 0.4278, 0.8225], ["O", 0.8321, 0.6698, 0.966], ["O", 0.8356, 0.9192, 0.68], ["Al", 0.4871, 0.819, 0.9422], ["O", 0.3657, 0.2159, 0.9626], ["O", 0.4358, 0.9014, 0.8676], ["O", 0.4775, 0.5103, 0.6432], ["O", 0.8051, 0.7329, 0.914], ["Al", 0.3107, 0.9168, 0.9393], ["Sm", 0.943, 0.5044, 0.7325], ["Al", 0.7069, 0.685, 0.9462], ["Sm", 0.3472, 0.1865, 0.7241], ["O", 0.3451, 0.5268, 0.8032], ["O", 0.3485, 0.687, 0.6447], ["O", 0.3619, 0.2125, 0.645], ["O", 0.6234, 0.8436, 0.8133], ["O", 0.7272, 0.6478, 0.7196], ["O", 0.7292, 0.4674, 0.7548], ["Sm", 0.959, 0.8485, 0.8716], ["Al", 0.72, 0.607, 0.8173], ["O", 0.6191, 0.901, 0.916], ["O", 0.0099, 0.4974, 0.9586], ["O", 0.4563, 0.1102, 0.6958], ["O", 0.7772, 0.4493, 0.6967], ["O", 0.8724, 0.6216, 0.8022], ["Sm", 0.4389, 0.9322, 0.7551], ["Al", 0.7951, 0.9945, 0.9439], ["O", 0.3184, 0.7772, 0.9195], ["O", 0.2143, 0.6416, 0.8603], ["O", 0.6036, 0.1361, 0.9073], ["O", 0.7561, 0.669, 0.8524], ["Al", 0.7266, 0.9687, 0.6622], ["O", 0.318, 0.0396, 0.9154], ["Sm", 0.3936, 0.9069, 0.6752], ["O", 0.1644, 0.9355, 0.8374], ["Al", 0.6364, 0.4651, 0.7146], ["O", 0.4542, 0.9435, 0.9613], ["O", 0.9391, 0.1638, 0.7791], ["O", 0.8364, 0.1306, 0.6462], ["Al", 0.051, 0.4824, 0.8622], ["O", 0.1589, 0.8605, 0.9598], ["O", 0.766, 0.2959, 0.8024], ["Al", 0.1073, 0.0479, 0.8218], ["Sm", 0.7818, 0.0722, 0.816], ["Sm", 0.9779, 0.1808, 0.8766], ["O", 0.6652, 0.3373, 0.6431], ["O", 0.9059, 0.4893, 0.8487], ["Al", 0.4674, 0.1683, 0.8981], ["O", 0.0241, 0.9393, 0.793], ["O", 0.65, 0.6367, 0.7854], ["O", 0.1013, 0.7762, 0.892], ["O", 0.0469, 0.3486, 0.84], ["Al", 0.2639, 0.7906, 0.8826], ["Al", 0.8903, 0.4722, 0.8107], ["Al", 0.8234, 0.1384, 0.7495], ["O", 0.1751, 0.8159, 0.6475], ["Al", 0.512, 0.2179, 0.6633], ["O", 0.4641, 0.6368, 0.6933], ["Al", 0.4877, 0.6627, 0.6567], ["Sm", 0.1061, 0.7924, 0.7935], ["O", 0.5031, 0.0673, 0.6419], ["Sm", 0.1197, 0.372, 0.7946], ["O", 0.2874, 0.8112, 0.7186], ["O", 0.5519, 0.5203, 0.9586], ["O", 0.8881, 0.1325, 0.92], ["O", 0.117, 0.4721, 0.7132], ["O", 0.1691, 0.3188, 0.9578]]}, "definitions": "The barrier for holes is the channel's valence edge less the insulator's, and that for electrons is the insulator's conduction edge less the channel's. By our own rule, the glass's valence edge passes over one filled level for every 20 anions, which in oxides usually puts it 0.2 to 0.7 eV under the highest, and with nitrogen can put it further. Its conduction edge passes over up to as many empty levels that are spread over fewer than ten atoms.", "run_times": ["r²SCAN and HSE06 on the channel's crystal in our DFT code (4 atoms): 11 s on 16 vCPUs (Intel Xeon).", "melt, quench and vibrations of the glass with PET-MAD, 6 runs (105 atoms): 2,243 to 2,611 s each on 4 vCPUs (AMD EPYC).", "r²SCAN relaxation of the glass in our DFT code, 6 runs (105 atoms): 200 to 678 s each on 16 vCPUs (AMD EPYC, Intel Xeon).", "levels of the glass in our DFT code, once with HSE06 and twice with dielectric-dependent PBE0, 6 runs (105 atoms): 163 to 250 s each on 16 vCPUs (AMD EPYC).", "melt and quench of the insulator on the channel with PET-MAD, 10 runs (292 atoms): 1,273 to 4,472 s each on 16 vCPUs (AMD EPYC).", "r²SCAN relaxation of the stack in our DFT code, 10 runs (382 atoms): 460 to 1,142 s each on 16 vCPUs (AMD EPYC, Intel Xeon)."]}